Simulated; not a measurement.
{"formula": "Al2CS", "space_group": "P-4m2", "property": "point defect", "of": {"defect": "F on S's site"}, "method": {"name": "HSE06 supercell at one k-point, with the atoms held where r²SCAN left them after a search in PBEsol, and corrected for its size", "program": "VASP 6.6.1, with our DFT code for the band gap and the permittivities, and pydefect 0.10.1 for the correction"}, "notes": ["Charges from +1 to −1 were calculated, in a supercell of 64 atoms whose images lie 10.3 Å apart. There, at one mean-value k-point, away from Γ, VASP relaxed ten defect structures with PBEsol, and then, with r²SCAN, the best at each charge that the defect held. A relaxation stops, often at its first step in the second functional, once it is predicted to gain under 4 meV more in the first or 8 meV in the second, and that gain is counted. One that runs out of steps may have up to 50 meV left. The size correction (after Kumagai and Oba) uses a static permittivity of 9.4 to 11.0 by axis.", "Only the nearest neighbours are listed, so longer bonds may be left out.", "A shallow level's depth isn't the hybrid's own, since the model takes its mass and permittivity from the study in r²SCAN."], "caution": "Some of these results are doubtful; see the notes after them.", "values": {"host_band_gap_eV": 1.19, "stable_charges": [1, 0], "transition_levels": [{"charges": "+1/0", "above_valence_band_eV": 1.15, "below_conduction_band_eV": 0.04, "kind": "shallow donor"}]}, "structure": {"cell": {"a": 3.443, "c": 5.131}, "sites": [["Al", "2g", 0, 0.5, 0.1885], ["C", "1a", 0, 0, 0], ["S", "1c", 0.5, 0.5, 0.5]], "relaxed_in": "r²SCAN", "starting_structure": "a calculated one from the Open Quantum Materials Database"}, "ground_state": {"method": "r²SCAN", "program": "our DFT code", "energy_above_hull_meV_per_atom": 48, "magnetic_order": "none"}, "notes_on_the_results": {"notes": ["VASP then ran HSE06 on two of the defect's structures and on the perfect cell, with the atoms held. Those are the states that were stable in r²SCAN or might become so, and the hybrid hasn't tested any other charge. The valence-band top is the perfect cell's highest level, moved by r²SCAN's step from its k-point to the true top, and the gap of 1.2 eV is HSE06's by our DFT code.", "As the Fermi level rises through the gap, the defect's charge goes from +1 to 0. (+1/0) is shallow: no deeper state of its electron was found, and a hydrogen-like model with a calculated band mass of 0.28 free-electron masses binds it by roughly 0.039 eV. No negative state was found to be stable in the gap.", "Counting from the valence-band top, the study from r²SCAN's energies, in the same gap, has (+1/0) shallow, about 0.039 eV from the conduction-band bottom by a hydrogen-like model.", "At a charge of +1, it has 2 Al at 1.91 Å, where S had 4 Al at 2.35 Å (of which 2 Al are now 2.99 Å away), and lies 0.6 Å off the site.", "In HSE06 some of the charge is in a band at a charge of 0, so that state is left out.", "At a charge of −1 the extra electrons spread widely from each of the search's usual starting structures that settled in PBEsol, whose conduction band lies too low. So three distorted starting structures were relaxed again at a k-point where that band lies 1.23 eV higher. None gave a settled structure with those electrons localised in the gap. A DX centre isn't ruled out.", "These further numbers aren't settled. A state at a charge of 0 isn't counted, since some of the charge is in a band. If it is counted, then by HSE06's own states, at +1 and 0, (+1/0) lies 0.37 eV inside the conduction band. The energy of so spread an electron depends on the cell. At its one k-point, the perfect crystal's lowest empty level lies 0.82 eV above the conduction-band bottom, and the electron gains up to 0.13 eV by exchange with itself.", "The remaining notes are on the crystal's structure and ground state.", "The crystal lies 48 meV per atom above another structure of this formula, one from OQMD in space group I-42d.", "At its size, the gap in r²SCAN is typically 20 to 40% too narrow, by our tests, and can be under half the real one."], "on_the_method": {"known_error": "Twenty donors' levels were 0.13 eV from measured ones on average, but the eight deeper than 0.1 eV were 0.3 off and the worst 1.2."}}, "run_times": {"this_property": ["Our DFT code, r²SCAN single point (4 atoms, 150 k-points): 5 s on 4 vCPUs (Intel Xeon).", "Our DFT code, HSE06 single point with band energies (4 atoms, 256 k-points, bands at 1 k-point): 13 s on 16 vCPUs (Intel Xeon).", "Our DFT code, r²SCAN single point with band energies (4 atoms, 432 k-points, bands at 4 k-points): 8 s on 4 vCPUs (Intel Xeon).", "Our DFT code, r²SCAN DFPT Γ-point phonons, permittivity and Born charges with their ground state (4 atoms, 256 k-points, further k-points of its own for the field's response): 20 s on 4 vCPUs (AMD EPYC).", "pydefect, finite-size charge corrections, 9 runs: 2 to 3 s each on 4 vCPUs, summing to 21 s.", "Its runs, timed or not, include those on the perfect crystal, and the semilocal search for the defect's structures."]}}